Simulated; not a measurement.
{"formula": "InAsSe", "space_group": "Pnma", "property": "phonon spectrum", "method": {"name": "harmonic phonons by finite displacements in r²SCAN+rVV10", "program": "The DFT code for the forces and phonopy 4.13 for the interpolation, with our own scripts for the force constants and sums", "known_error": "In our tests of r²SCAN on insulators without moments, the highest optical frequency at Γ, without any longitudinal shift, was typically 1.3% from the measured one (91 crystals) and the entropy at 298 K 1.2% (62), with nine in ten within about 6 and 4%, but one soft polar mode was 30% too low."}, "notes": ["The force constants are from frozen waves at 8 distinct wavevectors, on a superlattice that is at least 7 Å across.", "The LO–TO splitting is from Born charges and ε∞ found by perturbation theory with r²SCAN.", "The sums over the modes are given whether or not the crystal survives to each temperature, and leave out anharmonicity and thermal expansion.", "An instability between the calculated wavevectors could be missed, as could a weak one to a uniform strain.", "The Debye temperature is that of a Debye spectrum with the same mean frequency, and can lie far from the usual one, which rests on the sound waves.", "The dispersion's lines are in the reciprocal axes of the conventional cell, and run from Γ up to the wave that doubles the primitive cell. A point with * is interpolated, which is least sure for the lowest branches, and can make a real mode imaginary. At ζ = 0 the longitudinal modes have their shift for that direction. On a superlattice under 10 Å across, a low mode with * can be off by half or more, as one was in our test of HfVGe.", "Wavevectors q are in the reciprocal axes of the conventional cell."], "caution": "Some of these results are doubtful; see the notes after them.", "structure": {"cell": {"a": 7.496, "b": 3.895, "c": 11.003}, "sites": [["In", "4c", 0.1605, 0.25, 0.0845], ["As", "4c", 0.0074, 0.25, 0.4242], ["Se", "4c", 0.0491, 0.25, 0.8461]], "relaxed_in": "r²SCAN+rVV10", "starting_structure": "a calculated one from the Alexandria database"}, "values": {"has_imaginary_modes": null, "highest_frequency_cm-1": 261, "optical_frequencies_at_gamma_cm-1": [10, 35, 42, 59, 60, 61, 66, 67, 67, 68, 72, 97, 102, 138, 138, 145, 146, 175, 177, 177, 177, 180, 182, 184, 185, 189, 190, 232, 232, 238, 245, 260, 261], "frequencies_at_zone_boundary_cm-1": {"q = (0, 0, 1/2)": [8, 8, 26, 26, 33, 33, 61, 61, 62, 62, 66, 66, 69, 69, 100, 100, 142, 142, 146, 146, 177, 177, 180, 180, 181, 181, 186, 186, 190, 190, 233, 233, 242, 242, 260, 260], "q = (1/2, 0, 0)": [22, 22, 37, 37, 39, 39, 53, 53, 66, 66, 70, 70, 71, 71, 90, 90, 142, 142, 145, 145, 170, 170, 175, 175, 182, 182, 190, 190, 200, 200, 236, 236, 245, 245, 258, 258], "q = (1/2, 0, 1/2)": [31, 31, 38, 38, 42, 42, 50, 50, 64, 64, 68, 68, 71, 71, 90, 90, 142, 142, 146, 146, 170, 170, 175, 175, 182, 182, 190, 190, 203, 203, 238, 238, 240, 240, 258, 258], "q = (0, 1/2, 0)": [43, 43, 51, 51, 75, 75, 77, 77, 85, 85, 91, 91, 100, 100, 105, 105, 137, 137, 141, 141, 182, 182, 183, 183, 190, 190, 193, 193, 200, 200, 204, 204, 239, 239, 240, 240], "q = (0, 1/2, 1/2)": [46, 46, 51, 51, 76, 76, 77, 77, 85, 85, 90, 90, 101, 101, 105, 105, 137, 137, 140, 140, 183, 183, 183, 183, 191, 191, 192, 192, 200, 200, 204, 204, 240, 240, 240, 240], "q = (1/2, 1/2, 0)": [49, 49, 49, 49, 59, 59, 59, 59, 97, 97, 97, 97, 107, 107, 107, 107, 137, 137, 137, 137, 184, 184, 184, 184, 191, 191, 191, 191, 201, 201, 201, 201, 239, 239, 239, 239], "q = (1/2, 1/2, 1/2)": [49, 49, 49, 49, 60, 60, 60, 60, 97, 97, 97, 97, 108, 108, 108, 108, 137, 137, 137, 137, 184, 184, 184, 184, 191, 191, 191, 191, 200, 200, 200, 200, 239, 239, 239, 239]}, "dispersion_cm-1": {"(ζ, 0, 0)": {"ζ = 0": [0, 0, 0, 10, 35, 42, 59, 60, 61, 66, 67, 67, 68, 72, 97, 102, 138, 145, 146, 150, 175, 177, 177, 177, 180, 182, 184, 185, 189, 190, 232, 238, 245, 245, 260, 261], "ζ = 1/4*": [10, 21, 30, 35, 39, 41, 50, 55, 61, 62, 68, 70, 71, 72, 94, 98, 140, 144, 144, 149, 172, 172, 176, 176, 181, 183, 189, 190, 193, 194, 234, 237, 245, 245, 259, 260], "ζ = 1/2": [22, 22, 37, 37, 39, 39, 53, 53, 66, 66, 70, 70, 71, 71, 90, 90, 142, 142, 145, 145, 170, 170, 175, 175, 182, 182, 190, 190, 200, 200, 236, 236, 245, 245, 258, 258]}, "(0, ζ, 0)": {"ζ = 0": [0, 0, 0, 10, 35, 42, 59, 60, 61, 66, 67, 68, 68, 72, 97, 102, 138, 138, 145, 146, 175, 177, 177, 180, 182, 184, 185, 189, 190, 202, 232, 232, 238, 245, 260, 261], "ζ = 1/4*": [33, 33, 41, 42, 45, 48, 63, 70, 73, 73, 90, 91, 92, 93, 95, 101, 136, 136, 142, 143, 169, 171, 182, 183, 189, 189, 195, 199, 203, 206, 220, 222, 232, 232, 249, 251], "ζ = 1/2": [43, 43, 51, 51, 75, 75, 77, 77, 85, 85, 91, 91, 100, 100, 105, 105, 137, 137, 141, 141, 182, 182, 183, 183, 190, 190, 193, 193, 200, 200, 204, 204, 239, 239, 240, 240]}, "(0, 0, ζ)": {"ζ = 0": [0, 0, 0, 10, 35, 42, 59, 60, 61, 66, 67, 67, 68, 72, 97, 102, 138, 145, 145, 146, 177, 177, 177, 180, 182, 184, 185, 185, 189, 190, 232, 235, 238, 245, 260, 261], "ζ = 1/4*": [4, 10, 15, 18, 33, 41, 60, 60, 60, 65, 66, 68, 69, 70, 98, 102, 139, 144, 146, 146, 177, 177, 178, 180, 182, 183, 185, 185, 190, 190, 232, 234, 239, 244, 260, 261], "ζ = 1/2": [8, 8, 26, 26, 33, 33, 61, 61, 62, 62, 66, 66, 69, 69, 100, 100, 142, 142, 146, 146, 177, 177, 180, 180, 181, 181, 186, 186, 190, 190, 233, 233, 242, 242, 260, 260]}}, "density_of_states": {"bin_width_cm-1": 20, "percent_of_modes": [1, 6, 11, 11, 11, 5, 6, 5, 5, 19, 7, 8, 6, 0]}, "mean_frequency_cm-1": 137, "mean_frequency_by_element_cm-1": {"In": 119, "As": 152, "Se": 140}, "debye_temperature_of_the_mean_frequency_K": 263, "widest_gap_cm-1": 22, "branch_groups": [{"branches": 16, "range_cm-1": [0, 114], "kinetic_energy_percent": {"In": 45, "As": 31, "Se": 24}}, {"branches": 4, "range_cm-1": [136, 150], "kinetic_energy_percent": {"Se": 70, "In": 24}}, {"branches": 16, "range_cm-1": [168, 261], "kinetic_energy_percent": {"As": 43, "Se": 34, "In": 24}}], "zero_point_energy_meV_per_atom": 25.5, "vibrational_free_energy_meV_per_atom": {"50 K": 24, "100 K": 18, "200 K": -7, "298 K": -43, "600 K": -198, "1000 K": -464}, "vibrational_entropy_J_per_K_mol_atoms": {"50 K": 6.8, "100 K": 16.5, "200 K": 30.8, "298 K": 40.1, "600 K": 57.1, "1000 K": 69.8}, "isochoric_heat_capacity_J_per_K_mol_atoms": {"50 K": 10.1, "100 K": 17.8, "200 K": 22.6, "298 K": 23.9, "600 K": 24.7, "1000 K": 24.8}, "isochoric_specific_heat_at_298_K_J_per_g_K": 0.266, "mean_on_site_force_constant_N_per_m": {"In": 132, "As": 124, "Se": 108}, "rms_displacement_along_one_axis_at_298_K_Å": null, "rms_displacement_along_one_axis_at_0_K_Å": null, "rms_displacement_by_axis_at_298_K_Å": null}, "ground_state": {"method": "r²SCAN+rVV10", "program": "dft", "energy_above_hull_meV_per_atom": 41, "magnetic_order": "none"}, "notes_on_the_results": {"notes": ["The mode of 8 cm⁻¹ at q = (0, 0, 1/2) is within the calculation's noise of zero, and so might be imaginary.", "The optical frequencies at Γ are without the shift of the longitudinal modes, which takes none above the highest.", "The zone's boundary is listed only where a wave doubles the cell. The softest mode there has 43% of its kinetic energy on In, 29% on Se and 28% on As, and moves the atoms mostly along a.", "A mode at Γ or on the zone's boundary is too soft, beside the calculation's noise, to be sure of its frequency or that it's real, so the displacements are unsettled and may be far off, and the sums at 50 to 200 K are less sure than the rest.", "The remaining notes are on the crystal's structure and ground state.", "At its size, the gap in r²SCAN+rVV10 is typically 20 to 40% too narrow, by our tests, and can be under half the real one."]}, "run_times": {"this_property": ["r²SCAN+rVV10 single point, 51 runs: from 14 s (12 atoms, 192 k-points) to 1.9 min (24 atoms, 96 k-points) on 16 vCPUs (AMD EPYC), summing to 59 min.", "r²SCAN DFPT permittivity and Born charges with their ground state (12 atoms, 72 k-points, 200-point k-mesh for the density and further k-points of its own for the field's response): 3.8 min on 16 vCPUs (AMD EPYC).", "phonopy, phonon spectrum and thermal properties from given force constants (12 atoms): 4 s on 4 vCPUs (Intel Xeon).", "phonopy, phonon density of states from given force constants (12 atoms): 1 s on 4 vCPUs (Intel Xeon).", "phonopy, phonon dispersion from given force constants (12 atoms): 1 s on 4 vCPUs (Intel Xeon).", "Together these used 17 vCPU-hours."]}}